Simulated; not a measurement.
{"formula": "NSe2", "space_group": "P1", "property": "phonon spectrum", "method": {"name": "harmonic phonons by finite displacements in r²SCAN+rVV10", "program": "Our DFT code for the forces and phonopy 4.13 for the interpolation, with our own scripts for the force constants and sums", "known_error": "In our tests of r²SCAN, 11 of 136 crystals with a measured structure had an imaginary mode, and in 7 crystals whose lowest mode was at 20i to 73i cm⁻¹, VASP's lay within 9 cm⁻¹ of it."}, "notes": ["The LO–TO splitting is from Born charges and ε∞ found by perturbation theory in our DFT code with r²SCAN.", "The zone's boundary is listed only where a wave doubles the cell.", "The dispersion's lines are in the reciprocal axes of the conventional cell, and run from Γ up to the wave that doubles the primitive cell. A point with * is interpolated, which is least sure for the lowest branches, and can make a real mode imaginary. At ζ = 0 the longitudinal modes have their shift for that direction. On a superlattice under 10 Å across, a low mode with * can be off by half or more, as one was in our test of HfVGe. Here the interpolation may well make the lowest modes too soft.", "A negative frequency is an imaginary one.", "Wavevectors q are in the reciprocal axes of the conventional cell.", "The remaining notes are on the crystal's structure and ground state.", "The gap in r²SCAN+rVV10 is typically 20 to 30% too narrow, by our tests."], "caution": "Some of these results are doubtful; see the notes after them.", "structure": {"cell": {"a": 4.513, "b": 5.789, "c": 7.069, "alpha": 68.32, "beta": 78.97, "gamma": 90.04}, "sites": [["N", "1a", 0, 0, 0], ["N", "1a", 0.2155, 0.1086, 0.9667], ["Se", "1a", 0.3373, 0.0648, 0.4414], ["Se", "1a", 0.5075, 0.734, 0.6882], ["Se", "1a", 0.6919, 0.4179, 0.2838], ["Se", "1a", 0.8654, 0.5264, 0.5298]], "relaxed_in": "r²SCAN+rVV10", "starting_structure": "a calculated one from the Open Quantum Materials Database"}, "values": {"has_imaginary_modes": null, "highest_frequency_cm-1": 2392, "optical_frequencies_at_gamma_cm-1": [40, 51, 62, 69, 80, 96, 103, 112, 122, 133, 211, 244, 255, 279, 2392], "frequencies_at_zone_boundary_cm-1": {"q = (1/2, 1/2, 0)": [-17, 24, 27, 45, 47, 54, 62, 69, 80, 98, 111, 144, 148, 238, 239, 262, 265, 2392], "q = (1/2, 0, 1/2)": [2, 24, 40, 43, 48, 56, 62, 83, 97, 106, 110, 111, 126, 214, 250, 255, 273, 2392], "q = (0, 0, 1/2)": [9, 16, 25, 35, 53, 63, 67, 76, 96, 105, 112, 121, 132, 211, 245, 255, 279, 2392], "q = (0, 1/2, 0)": [12, 29, 43, 46, 49, 59, 64, 68, 80, 101, 114, 138, 139, 237, 238, 263, 266, 2392], "q = (0, 1/2, 1/2)": [14, 24, 41, 46, 48, 60, 65, 69, 79, 100, 113, 139, 139, 237, 238, 263, 266, 2392], "q = (1/2, 1/2, 1/2)": [14, 22, 34, 39, 48, 54, 63, 69, 81, 98, 110, 145, 147, 238, 239, 262, 265, 2392], "q = (1/2, 0, 0)": [17, 22, 32, 46, 49, 49, 62, 78, 98, 103, 109, 113, 129, 214, 250, 255, 273, 2392]}, "dispersion_cm-1": {"(ζ, 0, 0)": {"ζ = 0": [0, 0, 0, 40, 51, 62, 69, 80, 97, 103, 112, 123, 133, 211, 244, 255, 279, 2392], "ζ = 1/24*": [-5, 2, 9, 40, 51, 61, 69, 80, 97, 103, 112, 123, 133, 211, 244, 255, 279, 2392], "ζ = 1/8*": [3, 12, 21, 39, 49, 60, 68, 80, 96, 104, 112, 122, 132, 211, 245, 255, 278, 2392], "ζ = 1/4*": [10, 25, 33, 38, 45, 55, 65, 80, 96, 105, 111, 118, 131, 213, 247, 255, 277, 2392], "ζ = 3/8*": [15, 25, 33, 44, 46, 50, 63, 79, 97, 105, 110, 114, 130, 214, 249, 255, 274, 2392], "ζ = 1/2": [17, 22, 32, 46, 49, 49, 62, 78, 98, 103, 109, 113, 129, 214, 250, 255, 273, 2392]}, "(0, ζ, 0)": {"ζ = 0": [0, 0, 0, 40, 52, 62, 69, 80, 97, 103, 112, 122, 133, 211, 244, 255, 279, 2392], "ζ = 1/24*": [-2, 5, 6, 40, 52, 62, 69, 80, 96, 103, 112, 123, 133, 211, 244, 255, 279, 2392], "ζ = 1/8*": [7, 14, 16, 40, 51, 61, 68, 79, 92, 102, 113, 125, 134, 214, 246, 254, 278, 2392], "ζ = 1/4*": [13, 26, 28, 41, 50, 57, 67, 78, 83, 102, 114, 131, 136, 221, 249, 251, 276, 2392], "ζ = 3/8*": [14, 29, 38, 44, 52, 55, 65, 73, 80, 101, 114, 136, 139, 229, 244, 257, 271, 2392], "ζ = 1/2": [12, 29, 43, 46, 49, 59, 64, 68, 80, 101, 114, 138, 139, 237, 238, 263, 266, 2392]}, "(0, 0, ζ)": {"ζ = 0": [0, 0, 0, 40, 51, 62, 69, 80, 97, 103, 112, 122, 133, 211, 244, 255, 279, 2392], "ζ = 1/24*": [-3, 2, 4, 40, 51, 62, 69, 80, 97, 103, 112, 122, 133, 211, 244, 255, 279, 2392], "ζ = 1/8*": [1, 6, 10, 39, 52, 62, 69, 79, 97, 103, 112, 122, 132, 211, 244, 255, 279, 2392], "ζ = 1/4*": [6, 11, 19, 37, 53, 62, 68, 78, 97, 104, 112, 122, 132, 211, 245, 255, 279, 2392], "ζ = 3/8*": [9, 14, 24, 36, 53, 63, 67, 77, 96, 104, 112, 121, 132, 211, 245, 255, 279, 2392], "ζ = 1/2": [9, 16, 25, 35, 53, 63, 67, 76, 96, 105, 112, 121, 132, 211, 245, 255, 279, 2392]}}, "density_of_states": {"bin_width_cm-1": 200, "percent_of_modes": [72, 22, 0, 0, 0, 0, 0, 0, 0, 0, 0, 6], "percent_imaginary": 0.4}, "mean_frequency_cm-1": null, "zero_point_energy_meV_per_atom": null, "vibrational_entropy_J_per_K_mol_atoms": null, "isochoric_heat_capacity_J_per_K_mol_atoms": null}, "ground_state": {"method": "r²SCAN+rVV10", "program": "our DFT code", "energy_above_hull_meV_per_atom": 62, "magnetic_order": "none"}, "notes_on_the_results": {"notes": ["The force constants are from frozen waves at 8 distinct wavevectors, on a superlattice that is at least 9 Å across. One more wave was calculated, where the interpolation was imaginary. One further wave was calculated apart, and the interpolation doesn't use it.", "It isn't settled whether any mode is imaginary. The lowest calculated mode is 17i cm⁻¹ at q = (1/2, 1/2, 0). That mode's stiffness is within the calculation's noise of zero. It has 54% of its kinetic energy on N and 46% on Se. N moves furthest.", "The optical frequencies at Γ are without the shift of the longitudinal modes, which takes none above the highest.", "The sums over the modes don't count as values, since they need every mode to be real, which is in doubt. With every imaginary mode, which is 0.4% of all, taken as a real one of the same size, the sums over the zone give a mean frequency of 240 cm⁻¹, a zero-point energy of 44.5 meV per atom, and at 298 K an entropy of 45.9 and a heat capacity of 22.7 J/(K·mol of atoms). The lowest gap in the spectrum runs from 148 to 211 cm⁻¹.", "The remaining notes are on the crystal's structure and ground state.", "The crystal's relaxation moved far from the starting structure."]}, "run_times": {"this_property": ["Our DFT code, r²SCAN+rVV10 single point, 39 runs (6 atoms): from 18 s to 40 s (both of those: 192 k-points) on 4 vCPUs (AMD EPYC), summing to 17 min.", "Our DFT code, r²SCAN+rVV10 single point, 162 runs: from 12 s (12 atoms, 96 k-points) to 44 s (30 atoms, 32 k-points) on 16 vCPUs (AMD EPYC), summing to 50 min.", "Our DFT code, r²SCAN DFPT permittivity and Born charges with their ground state (6 atoms, 144 k-points, further k-points of its own for the field's response): 61 s on 16 vCPUs (AMD EPYC).", "phonopy, phonon spectrum and thermal properties from given force constants (6 atoms): 2 s on 4 vCPUs (AMD EPYC).", "phonopy, phonon density of states from given force constants (6 atoms): 2 s on 4 vCPUs (AMD EPYC).", "phonopy, phonon dispersion from given force constants (6 atoms): 2 s on 4 vCPUs (AMD EPYC).", "Together these used 15 vCPU-hours."]}}